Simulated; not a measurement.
{"formula": "Hf5Ge3", "space_group": "P6_3/mcm", "property": "lattice thermal conductivity", "of": {"temperature_K": 300}, "method": {"name": "the phonons' Boltzmann equation with three-phonon, four-phonon and isotope scattering but none by electrons, and wave-like tunnelling between branches, on forces from r²SCAN", "program": "The DFT code, phono3py 4.13 and FourPhonon 1.3, with our own scripts for the force constants", "known_error": "In our test on six metals, against the lattice's part in published calculations that have the electrons' scattering, three came within 15% and three were about 2 to 4 times too high, and four carbides and nitrides that we checked for their high values were 4 to 9 times too high."}, "notes": ["The conductivity is a mean over directions, for the perfect lattice as it is at 0 K, whether or not that survives to this temperature.", "The force constants were fitted to the forces in 54 randomly displaced supercells, without the long-range forces of Born charges, which need a gap.", "In r²SCAN the crystal has no gap, or one of under 0.1 eV. Heat that electrons carry, which is most of a good metal's, is left out, and so is their scattering of phonons. In our test, InAs, InSb and black phosphorus, whose calculated gaps are under 0.1 eV, came within 13% of their measured conductivities. Cu, TiC and θ-TaN came within 15% of the lattice's part in published calculations that have that scattering, but W was 4 times as high. Al was about 2 to 3.5 times as high as published even without it. TiN, HfN, TaC and NbC, which were checked for their high values, were 4 to 9 times as high as published lattice parts.", "The strongest bonds set the cubic forces' share, which says little of a loosely held atom.", "The carriers' medians are weighted by the heat that each mode carries, and that of the free path needn't be the product of the other two. These medians follow whichever modes still carry the heat, so more scattering can raise them.", "Branches are counted from the lowest at each wavevector.", "The phonons' mesh has 441 wavevectors, and a listed mode's share of the heat is that of all its equivalent wavevectors together. The modes nearest Γ also stand for the longer waves that the mesh misses, so their shares, and those of the lowest frequencies, depend on the mesh.", "Tunnelling between branches is in the conductivity, and is left out of the shares of the heat and of the medians.", "The grains' walls are taken to scatter every phonon. The values by axis within one grain have the bulk crystal's tunnelling.", "An element's sites are numbered in the order in which the structure lists them.", "The heat capacity and the diffusivity too are the vibrations' alone.", "The supercells' electrons are smeared by 0.2 eV, which weakens any anomaly that comes from the Fermi surface.", "Wavevectors q are in the reciprocal axes of the conventional cell.", "The values leave out spin–orbit coupling."], "caution": "Some of these results are doubtful; see the notes after them.", "structure": {"cell": {"a": 7.96, "c": 5.53}, "sites": [["Hf", "4d", "1/3", "2/3", 0], ["Hf", "6g", 0.2525, 0, 0.25], ["Ge", "6g", 0.6109, 0, 0.25]], "relaxed_in": "r²SCAN", "starting_structure": "a calculated one from the Materials Project"}, "values": {"conductivity_W_per_m_K": 8.5, "conductivity_by_axis_W_per_m_K": {"a": 7.0, "b": 7.0, "c": 11}, "isotopically_pure_conductivity_W_per_m_K": 8.8, "conductivity_in_100_nm_grains_W_per_m_K": 4.9, "conductivity_by_axis_within_one_100_nm_grain_W_per_m_K": {"a": 3.7, "b": 3.7, "c": 7.3}, "frequency_below_which_heat_is_carried_in_100_nm_grains_cm-1": {"50%": 71, "90%": 158}, "percent_of_heat_by_the_lowest_three_branches_in_100_nm_grains": 54, "lattice_thermal_diffusivity_mm2_per_s": 4.1, "isochoric_heat_capacity_MJ_per_m3_K": 2.08, "heat_carriers": {"median_free_path_nm": 64, "median_speed_km_per_s": 2.4, "median_lifetime_ps": 28, "percent_of_heat_capacity_that_carries_half_the_heat": 1.2}, "frequency_below_which_heat_is_carried_cm-1": {"50%": 57, "90%": 140}, "percent_of_heat_by_frequency_cm-1": {"0 to 20": 8, "20 to 40": 20, "40 to 60": 26, "60 to 80": 17, "80 to 100": 8, "100 to 120": 4, "120 to 140": 7, "140 to 160": 4, "160 to 180": 3, "over 180": 3}, "percent_of_heat_by_branch": {"1": 20, "2": 21, "3": 28, "4": 2, "5": 1, "6": 2, "7 to 48": 26}, "modes_that_carry_the_most_heat": [{"branch": 3, "at": "q = (1/7, 0, 1/9)", "equivalent_wavevectors": 12, "frequency_cm-1": 41, "speed_km_per_s": 4.0, "lifetime_ps": 61, "percent_of_heat": 6.9}, {"branch": 3, "at": "q = (1/7, 0, 0)", "equivalent_wavevectors": 6, "frequency_cm-1": 32, "speed_km_per_s": 4.5, "lifetime_ps": 74, "percent_of_heat": 5.9}, {"branch": 1, "at": "q = (1/7, 0, 0)", "equivalent_wavevectors": 6, "frequency_cm-1": 17, "speed_km_per_s": 2.4, "lifetime_ps": 140, "percent_of_heat": 3.2}, {"branch": 3, "at": "q = (1/7, 1/7, 1/9)", "equivalent_wavevectors": 12, "frequency_cm-1": 58, "speed_km_per_s": 3.6, "lifetime_ps": 40, "percent_of_heat": 2.8}, {"branch": 2, "at": "q = (1/7, 0, 1/9)", "equivalent_wavevectors": 12, "frequency_cm-1": 28, "speed_km_per_s": 2.9, "lifetime_ps": 46, "percent_of_heat": 2.6}, {"branch": 2, "at": "q = (1/7, 0, 0)", "equivalent_wavevectors": 6, "frequency_cm-1": 17, "speed_km_per_s": 2.5, "lifetime_ps": 98, "percent_of_heat": 2.4}, {"branch": 3, "at": "q = (2/7, 0, 1/9)", "equivalent_wavevectors": 12, "frequency_cm-1": 64, "speed_km_per_s": 3.1, "lifetime_ps": 41, "percent_of_heat": 2.1}, {"branch": 3, "at": "q = (0, 0, 1/9)", "equivalent_wavevectors": 2, "frequency_cm-1": 32, "speed_km_per_s": 4.6, "lifetime_ps": 69, "percent_of_heat": 2.1}], "heat_capacity_weighted_anharmonic_linewidth_percent_of_frequency": 0.62, "cubic_forces_at_classical_thermal_displacements_percent_of_harmonic": 12, "four_phonon_percent_of_heat_carrying_phonons_scattering": 4, "tunnelling_percent_of_conductivity": 2}, "ground_state": {"method": "r²SCAN", "program": "dft", "energy_above_hull_meV_per_atom": 8, "magnetic_order": "none"}, "notes_on_the_results": {"notes": ["Its phonons live so long that scattering by electrons, which is left out, may well dominate. So the conductivity may be several times too high, and fall too fast with temperature.", "The conductivity would be 4% higher without four-phonon scattering, and 1% higher in the relaxation-time approximation.", "Our own correction for the longest sound waves, which phono3py's mesh samples poorly, gives 12% of the conductivity.", "By the fitted force constants, the lowest optical mode at Γ is 75 cm⁻¹, moving the atoms mostly along c, with 80% of its kinetic energy on Hf (65% on Hf2 and 15% on Hf1) and 20% on Ge; and the lowest mode of the waves that double the cell, at M, is 48 cm⁻¹, moving the atoms mostly along c, with 80% of its kinetic energy on Hf (52% on Hf2 and 29% on Hf1) and 20% on Ge.", "A separate calculation of its harmonic spectrum, by frozen waves, found no imaginary mode at its own wavevectors."]}, "run_times": {"this_property": ["Drawing of randomly displaced supercells: 2 s on 4 vCPUs (Intel Xeon).", "r²SCAN single point, 58 runs: from 41 s (48 atoms, 18 k-points) to 4.2 min (80 atoms, 36 k-points) on 16 vCPUs (AMD EPYC), summing to 95 min.", "phono3py and FourPhonon, phonon Boltzmann transport with three-phonon scattering and randomly sampled four-phonon processes, after a fit of force constants to given forces (16 atoms, 441 three-phonon q-points): 3.0 min on 16 vCPUs (Intel Xeon).", "Together these used 26 vCPU-hours."]}}